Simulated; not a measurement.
{"material": "amorphous Y₂O₃", "defect": "Mo in place of Y", "method": "These results are calculated by density functional theory, in the hybrid HSE06 unless a key names another functional. The film is modelled by 6 periodic cells, with no surface, which were chosen from 12 for a low energy and a wide gap. First the learned potential PET-MAD-S 1.6 quenched them from the melt at about 600 K/ps, with springs to keep hot anions from pairing. r²SCAN then aged each by keeping whichever of over 100 local disturbances lowered it, and r²SCAN+rVV10 relaxed it to zero stress. Plain r²SCAN then relaxed its atoms once more. Each site is a random Y atom of a cell. The film only relaxes about the defect, and isn't melted or annealed with it, so an impurity that was there during growth may be bonded otherwise. Our plane-wave PAW DFT code relaxed each charge at fixed volume and spin, first in r²SCAN (500 eV) from distorted starts and from the neighbouring charges' structures, and then in HSE06 (450 eV) from the best of those, at the k-point (¼, ¼, ¼), with Γ too for the band edges. Spin–orbit coupling and zero-point motion are left out. Charged cells have Kumagai and Oba's correction, and vertical levels that of Gake et al., both in our own code, with the film's dielectric constants from perturbation theory in r²SCAN, at Γ in one to three of its cells.", "known_error": "In our tests, mostly on vacancies, H and main-group guests in oxides and nitrides, a site's thermodynamic level in HSE06 moved by 0.05 eV in VASP at the same structures (root mean square), by 0.2 in a cell four times as large, and by 0.2 with 60% more starts, which moved a mean of six sites by 0.1. Most hardly moved, and a few by 1 eV or more. Those starts moved HSE06's vertical levels by 0.4 eV, and formation energies in both HSE06 and r²SCAN by 0.2, apart from two sites in Si₃N₄. Where we compared them, HSE06's gaps of such cells lay from about 1.5 eV under measured ones (SiO₂ and AlN) to about 1 over (Nb₂O₅), so whether a level near an edge is in a real film's gap isn't settled.", "check_against_measurements": "In HSE06, eleven vertical levels in amorphous oxides were 0.9 eV from measured absorption, photoemission and detrapping energies (root mean square), which misses our bar of 0.6, though an absorption also has the attraction that these leave out. The error in a change was 1.2 eV, against 2.1 for predicting none. HSE06's thermodynamic levels in two silicate glasses failed against redox potentials in melts: under 80% of pairs were in order, and changes were worse than predicting none. A melt compensates each charge and these cells don't, and the errors follow the defect's charge, by about 1 eV for each unit.", "definitions": "A level is the Fermi level at which two relaxed charges are equal in energy, whatever barrier lies between them. A vertical level keeps the atoms of its first charge, and has no attraction between electron and hole. Each method's edges are its own highest filled and lowest empty levels of the same cell with nothing added. They can be tail states, and they and the film's own traps can lie on the miscoordinated atoms that a fast quench leaves. U is the level at which a charge gains an electron less that at which it loses one. It is given only at sites where every carrier is on or beside the defect, and the spin on the Mo changes in both steps with no bond between anions made or broken, so its mean needn't be the difference of the mean levels. A carrier counts as spread if under about half of it lies in a sphere of 15 atoms' volume. So small a cell can't hold a shallow, hydrogen-like state. A state with no unpaired electron is spin-restricted. Each method has its own state of each charge, which is the lowest that it found, except that one with a spread carrier has to be 0.7 eV lower to count, and one with a carrier trapped elsewhere 0.5 eV. Charges that weren't tried can be lower, as the film itself can trap further carriers. A bond is any contact within 0.45 Å of the covalent radii's sum that no third atom bridges at over 80°. Formation energies have the Fermi level at the method's own valence edge, and exchange atoms with bcc Mo and hcp Y. They leave out what the glass itself gained, where undoing the defect shows a gain. If the Mo held all the change, its formal valence would be the charge plus 3. An atom's spin or share is that in its Voronoi cell.", "charges_tried": ["+3", "+2", "+1", "0", "−1"], "site": "5 of 6", "place_angstrom": [5.71, 8.55, 10.22], "bonds_of_the_Y_that_was_there_in_r2scan": "O at 2.21, O at 2.26, O at 2.34, O at 2.35, O at 2.35, O at 2.36 Å", "the_host_cells_atoms_by_number_of_bonds_in_r2scan": {"O": {"3": 5, "4": 52, "5": 5, "6": 1}, "Y": {"5": 7, "6": 26, "7": 9}}, "structure_before_relaxing_made_from_the_r2scan_host": {"lattice_angstrom": [[11.606, -0.071, -0.115], [-0.07, 11.748, 0.019], [-0.113, 0.019, 11.492]], "positions_angstrom": {"O1": [10.02, 11.46, 0.29], "O2": [5.83, 6.68, 4.53], "O3": [5.12, 6.99, 0.14], "O4": [5.86, 2.16, 5.34], "O5": [7.75, 8.79, 0.05], "O6": [5.95, 8.96, 6.65], "O7": [10.16, 11.5, 8.87], "O8": [7.33, 9.49, 8.81], "O9": [3.07, 3.75, 8.38], "O10": [5.1, 6.6, 9.06], "O11": [9.35, 2.87, 2.49], "O12": [8.07, 8.99, 4.51], "O13": [7.64, 5.45, 11.16], "O14": [9.3, 3.18, 8.11], "O15": [1.24, 4.76, 2.59], "O16": [7.51, 0.63, 9.1], "O17": [7.93, 6.79, 2.24], "O18": [1.16, 11.25, 11.47], "O19": [6.03, 9.17, 2.44], "O20": [0.23, 3.73, 6.17], "O21": [3.71, 4.1, 11.32], "O22": [0.75, 6.33, 7.71], "O23": [4.55, 1.02, 8.85], "O24": [3.56, 6.6, 2.32], "O25": [1.36, 7.39, 4.32], "O26": [1.28, 2.33, 0.4], "O27": [5.48, 4.69, 6.63], "O28": [10.47, 6.17, 4.54], "O29": [8.05, 6.95, 6.63], "O30": [3.5, 7.1, 6.79], "O31": [1.9, 6.81, 10.3], "O32": [2.93, 2.12, 5.91], "O33": [4.46, 9.83, 8.83], "O34": [0.55, 2.98, 9.22], "O35": [1.55, 0.53, 8.9], "O36": [5.76, 4.65, 2.21], "O37": [11.71, 2.28, 3.41], "O38": [7.71, 11.38, 6.36], "O39": [3.32, 11.13, 2.91], "O40": [9.93, 2.49, 11.21], "O41": [8.01, 4.54, 4.17], "O42": [1.34, 8.44, 1.75], "O43": [7.36, 2.76, 0.34], "O44": [10.38, 8.77, 10.64], "O45": [3.64, 4.59, 4.29], "O46": [10.52, 8.72, 7.36], "O47": [6.99, 11.58, 0.38], "O48": [9.33, 1.84, 5.33], "O49": [1.23, 9.65, 5.9], "O50": [4.47, 11.13, 6.07], "O51": [4.02, 9.57, 11.51], "O52": [10.23, 5.37, 1.35], "O53": [5.89, 11.7, 3.49], "O54": [3.1, 2.28, 2.96], "O55": [11.45, 0.51, 6.31], "O56": [3.75, 8.88, 4.64], "O57": [10.14, 8.36, 1.98], "O58": [1.7, 9.36, 8.74], "O59": [6.21, 3.4, 9.33], "O60": [-1.37, 5.92, 9.82], "O61": [0.49, 11.15, 2.89], "O62": [3.98, 0.79, 0.1], "O63": [8.89, 11.62, 3.09], "Y64": [11.05, 4.48, 8.16], "Y65": [1.29, 2.04, 7.31], "Y66": [5.9, 6.76, 6.98], "Y67": [10.87, 0.44, 4.15], "Y68": [3.0, 7.7, 0.5], "Y69": [3.5, 4.34, 1.99], "Y70": [5.75, 9.66, 4.62], "Y71": [9.14, 1.1, 7.5], "Y72": [5.92, 11.11, 7.82], "Y73": [2.93, 10.94, 10.0], "Y74": [8.73, 1.19, 1.16], "Y75": [2.66, 2.59, 10.25], "Y76": [5.09, 10.95, 1.5], "Y77": [8.31, 9.07, 6.86], "Y78": [11.31, 3.44, 1.38], "Y79": [1.81, 3.44, 4.46], "Y80": [5.97, 1.46, 10.52], "Y81": [1.9, 9.57, 3.72], "Y82": [8.55, 10.51, 10.28], "Y83": [10.03, 3.69, 4.56], "Y84": [9.22, 7.06, 0.11], "Y85": [4.16, 0.9, 4.5], "Y86": [3.44, 6.72, 4.57], "Y87": [11.41, 0.99, 10.36], "Y88": [11.44, 9.84, 0.88], "Y89": [5.53, 5.09, 10.64], "Y90": [0.03, 6.72, 2.7], "Y91": [8.31, 6.74, 4.47], "Y92": [8.25, 9.46, 2.32], "Y93": [2.88, 5.96, 8.52], "Y94": [5.84, 4.29, 4.56], "Y95": [0.21, 10.6, 7.73], "Y96": [4.86, 2.85, 7.46], "Y97": [8.44, 3.7, 10.05], "Y98": [0.1, 7.53, 6.05], "Y99": [5.78, 7.0, 2.2], "Y100": [7.98, 4.49, 1.81], "Y101": [2.11, 0.73, 1.7], "Y102": [7.55, 0.89, 4.58], "Y103": [3.33, 9.3, 6.91], "Y104": [0.04, 7.68, 9.42], "Mo105": [5.71, 8.55, 10.22]}}, "gap_in_hse06_ev": 5.01, "gap_in_r2scan_ev": 3.98, "levels": [{"charges": "+3/+2", "above_valence_edge_in_hse06_ev": 2.08, "below_conduction_edge_in_hse06_ev": 2.93, "above_valence_edge_in_r2scan_ev": 1.6}, {"charges": "+2/+1", "above_valence_edge_in_hse06_ev": 2.9, "below_conduction_edge_in_hse06_ev": 2.11, "above_valence_edge_in_r2scan_ev": 2.19}, {"charges": "+1/0", "above_valence_edge_in_hse06_ev": 3.43, "below_conduction_edge_in_hse06_ev": 1.58, "above_valence_edge_in_r2scan_ev": 2.55}, {"charges": "0/−1", "above_valence_edge_in_hse06_ev": 4.08, "below_conduction_edge_in_hse06_ev": 0.93, "above_valence_edge_in_r2scan_ev": 3.36}], "vertical_levels": [{"from_charge": "+3", "to_charge": "+2", "above_valence_edge_in_hse06_ev": 3.22, "below_conduction_edge_in_hse06_ev": 1.79}, {"from_charge": "+2", "to_charge": "+3", "above_valence_edge_in_hse06_ev": 0.96, "below_conduction_edge_in_hse06_ev": 4.05}, {"from_charge": "+2", "to_charge": "+1", "above_valence_edge_in_hse06_ev": 4.14, "below_conduction_edge_in_hse06_ev": 0.87}, {"from_charge": "+1", "to_charge": "+2", "above_valence_edge_in_hse06_ev": 1.65, "below_conduction_edge_in_hse06_ev": 3.36}, {"from_charge": "0", "to_charge": "+1", "above_valence_edge_in_hse06_ev": 1.72, "below_conduction_edge_in_hse06_ev": 3.29}, {"from_charge": "0", "to_charge": "−1", "above_valence_edge_in_hse06_ev": 5.33, "below_conduction_edge_in_hse06_ev": -0.32, "notes_on_hse06": ["Here it lies within the conduction band."]}, {"from_charge": "−1", "to_charge": "0", "above_valence_edge_in_hse06_ev": 2.48, "below_conduction_edge_in_hse06_ev": 2.53}], "u_by_charge_in_hse06_ev": {"+2": 0.82, "+1": 0.53, "0": 0.65}, "states_in_hse06": [{"charge": "+3", "unpaired_electrons": 0, "lowest_of_the_charges_tried_at_fermi_levels": "below 2.08 eV", "formation_energy_in_r2scan_ev": 0.01, "correction_included_in_hse06_ev": 0.76, "bonds_of_the_added_Mo": "O at 1.77, O at 1.80, O at 1.82, O at 1.90, O at 1.96 Å", "unpaired_electrons_tried_in_either_method": [0], "starts": {"HSE06": 3, "r²SCAN": 10}, "largest_force_ev_per_angstrom": 0.017, "relaxed_positions_of_atoms_that_moved_over_0.15_angstrom": {"O3": [5.18, 7.3, -0.24], "O5": [7.46, 8.65, -0.14], "O7": [10.29, 11.38, 8.95], "O8": [7.44, 9.2, 8.89], "O9": [4.0, 4.22, 8.8], "O10": [6.09, 6.87, 9.03], "O14": [9.87, 2.77, 8.48], "O16": [7.62, 0.36, 9.15], "O17": [7.87, 6.71, 2.12], "O20": [0.15, 3.66, 6.01], "O21": [3.88, 4.21, 11.43], "O22": [0.55, 6.42, 7.56], "O23": [4.81, 0.96, 8.79], "O24": [3.6, 6.63, 2.17], "O26": [1.37, 2.45, 0.33], "O27": [5.9, 4.65, 6.61], "O29": [8.1, 6.99, 6.46], "O31": [1.76, 6.98, 10.09], "O33": [4.97, 9.62, 9.55], "O34": [1.31, 3.84, 8.73], "O35": [1.61, 1.02, 9.17], "O37": [11.99, 2.02, 3.16], "O39": [3.22, 11.25, 3.01], "O40": [10.04, 2.44, 11.34], "O44": [10.24, 8.68, 10.68], "O47": [7.11, 11.49, 0.55], "O51": [3.54, 9.76, 11.86], "O53": [5.88, 11.61, 3.61], "O57": [9.97, 8.43, 1.98], "O58": [2.12, 9.85, 8.58], "O59": [6.59, 3.28, 9.33], "O60": [-1.49, 5.73, 9.66], "O61": [0.38, 11.02, 2.94], "O62": [4.19, 0.86, 0.05], "Y64": [11.03, 4.49, 7.9], "Y66": [5.94, 6.75, 6.8], "Y68": [2.9, 7.77, 0.38], "Y71": [9.27, 0.95, 7.54], "Y73": [2.92, 11.13, 10.23], "Y75": [2.76, 2.8, 10.25], "Y80": [6.14, 1.35, 10.58], "Y84": [9.15, 6.99, 0.26], "Y89": [5.56, 4.98, 10.33], "Y91": [8.28, 6.78, 4.31], "Y92": [8.22, 9.7, 2.41], "Y93": [2.52, 5.81, 8.41], "Y96": [5.21, 2.89, 7.57], "Y97": [8.67, 3.72, 10.14], "Y98": [-0.03, 7.61, 5.91], "Y99": [5.76, 7.03, 2.05], "Y101": [1.94, 0.85, 1.9], "Y104": [-0.29, 7.51, 9.38], "Mo105": [6.11, 8.36, 10.05]}}, {"charge": "+2", "unpaired_electrons": 1, "carriers": "on or beside the defect", "lowest_of_the_charges_tried_at_fermi_levels": "above 2.08 eV and below 2.90 eV", "formation_energy_in_r2scan_ev": 1.61, "correction_included_in_hse06_ev": 0.31, "bonds_of_the_added_Mo": "O at 1.79, O at 1.87, O at 1.87, O at 2.00, O at 2.05 Å", "atoms_with_most_spin": [{"atom": "Mo105", "spin": 0.78}], "other_minima": [{"uncorrected_energy_over_this_in_hse06_ev": 0.12, "unpaired_electrons": 1}], "unpaired_electrons_tried_in_either_method": [1], "starts": {"HSE06": 3, "r²SCAN": 14}, "largest_force_ev_per_angstrom": 0.021, "relaxed_positions_of_atoms_that_moved_over_0.15_angstrom": {"O3": [5.13, 7.23, -0.19], "O5": [7.5, 8.64, -0.16], "O7": [10.28, 11.39, 8.94], "O8": [7.43, 9.33, 8.83], "O9": [3.99, 4.21, 8.8], "O10": [6.0, 6.85, 9.05], "O11": [9.48, 2.94, 2.53], "O14": [9.85, 2.8, 8.45], "O16": [7.62, 0.43, 9.16], "O20": [0.15, 3.67, 6.0], "O21": [3.85, 4.21, 11.43], "O22": [0.57, 6.43, 7.56], "O23": [4.8, 0.99, 8.8], "O26": [1.36, 2.44, 0.32], "O27": [5.91, 4.66, 6.61], "O29": [8.11, 7.0, 6.48], "O31": [1.76, 6.97, 10.1], "O33": [4.87, 9.64, 9.43], "O34": [1.3, 3.84, 8.73], "O35": [1.6, 1.01, 9.15], "O37": [11.99, 2.02, 3.15], "O39": [3.22, 11.26, 3.01], "O40": [10.04, 2.45, 11.32], "O43": [7.48, 2.69, 0.41], "O44": [10.26, 8.69, 10.68], "O47": [7.09, 11.5, 0.53], "O51": [3.56, 9.77, 11.85], "O57": [9.98, 8.43, 1.97], "O58": [2.07, 9.83, 8.59], "O59": [6.59, 3.3, 9.33], "O60": [-1.48, 5.76, 9.66], "O61": [0.39, 11.03, 2.94], "O62": [4.17, 0.87, 0.05], "Y64": [11.03, 4.51, 7.9], "Y71": [9.26, 0.97, 7.54], "Y73": [2.93, 11.11, 10.21], "Y75": [2.77, 2.79, 10.24], "Y80": [6.13, 1.38, 10.58], "Y84": [9.13, 7.02, 0.24], "Y89": [5.55, 5.05, 10.35], "Y91": [8.26, 6.79, 4.33], "Y92": [8.22, 9.69, 2.39], "Y93": [2.54, 5.82, 8.42], "Y96": [5.24, 2.91, 7.59], "Y97": [8.66, 3.73, 10.14], "Y98": [-0.02, 7.62, 5.91], "Y99": [5.76, 7.05, 2.01], "Y101": [1.95, 0.86, 1.89], "Y104": [-0.27, 7.53, 9.38], "Mo105": [6.04, 8.43, 10.05]}}, {"charge": "+1", "unpaired_electrons": 2, "carriers": "on or beside the defect", "lowest_of_the_charges_tried_at_fermi_levels": "above 2.90 eV and below 3.43 eV", "formation_energy_in_r2scan_ev": 3.8, "correction_included_in_hse06_ev": 0.06, "bonds_of_the_added_Mo": "O at 1.88, O at 1.93, O at 1.96, O at 2.12, O at 2.13 Å", "atoms_with_most_spin": [{"atom": "Mo105", "spin": 1.6}], "other_minima": [{"uncorrected_energy_over_this_in_hse06_ev": 0.34, "unpaired_electrons": 2}], "unpaired_electrons_tried_in_either_method": [0, 2], "starts": {"HSE06": 3, "r²SCAN": 19}, "largest_force_ev_per_angstrom": 0.011, "relaxed_positions_of_atoms_that_moved_over_0.15_angstrom": {"O3": [5.07, 7.11, -0.13], "O5": [7.53, 8.7, -0.11], "O9": [4.01, 4.22, 8.81], "O10": [5.93, 6.84, 9.06], "O11": [9.51, 2.94, 2.52], "O14": [9.85, 2.82, 8.42], "O16": [7.58, 0.48, 9.18], "O20": [0.15, 3.67, 5.97], "O21": [3.97, 3.99, 11.44], "O22": [0.59, 6.43, 7.55], "O23": [4.71, 1.12, 8.86], "O26": [1.38, 2.41, 0.26], "O27": [5.93, 4.68, 6.6], "O29": [8.11, 7.02, 6.49], "O31": [1.77, 6.89, 10.13], "O32": [2.73, 2.06, 5.89], "O33": [4.81, 9.78, 9.35], "O34": [1.34, 3.8, 8.69], "O35": [1.57, 0.91, 9.08], "O37": [12.01, 2.0, 3.1], "O39": [3.22, 11.24, 3.02], "O40": [10.05, 2.43, 11.3], "O43": [7.49, 2.71, 0.41], "O47": [7.08, 11.54, 0.56], "O50": [4.42, 11.11, 6.22], "O51": [3.56, 9.72, 11.87], "O53": [5.86, 11.62, 3.62], "O57": [9.98, 8.43, 1.97], "O58": [1.98, 9.7, 8.64], "O59": [6.64, 3.33, 9.33], "O60": [-1.45, 5.75, 9.63], "O61": [0.39, 11.02, 2.94], "O62": [4.14, 0.8, 0.08], "Y64": [11.07, 4.51, 7.89], "Y71": [9.24, 0.97, 7.54], "Y73": [2.96, 11.01, 10.19], "Y75": [2.85, 2.68, 10.18], "Y80": [6.11, 1.42, 10.62], "Y84": [9.11, 7.06, 0.23], "Y89": [5.56, 5.06, 10.39], "Y91": [8.25, 6.81, 4.33], "Y92": [8.19, 9.67, 2.35], "Y93": [2.56, 5.8, 8.42], "Y96": [5.31, 2.94, 7.62], "Y97": [8.69, 3.75, 10.13], "Y98": [-0.02, 7.62, 5.92], "Y99": [5.76, 7.04, 1.99], "Y101": [1.98, 0.84, 1.85], "Y104": [-0.22, 7.54, 9.38], "Mo105": [6.0, 8.43, 10.06]}}, {"charge": "0", "unpaired_electrons": 3, "carriers": "on or beside the defect", "lowest_of_the_charges_tried_at_fermi_levels": "above 3.43 eV and below 4.08 eV", "formation_energy_in_r2scan_ev": 6.35, "bonds_of_the_added_Mo": "O at 2.05, O at 2.08, O at 2.11, O at 2.18, O at 2.22 Å", "atoms_with_most_spin": [{"atom": "Mo105", "spin": 2.44}], "other_minima": [{"uncorrected_energy_over_this_in_hse06_ev": 0.54, "unpaired_electrons": 1}], "unpaired_electrons_tried_in_either_method": [1, 3], "starts": {"HSE06": 2, "r²SCAN": 21}, "largest_force_ev_per_angstrom": 0.015, "relaxed_positions_of_atoms_that_moved_over_0.15_angstrom": {"O3": [5.28, 7.24, -0.01], "O8": [7.22, 9.41, 8.95], "O10": [4.89, 6.25, 8.95], "O33": [4.52, 9.74, 8.93], "Mo105": [5.75, 8.87, 10.37]}}, {"charge": "−1", "unpaired_electrons": 4, "carriers": "on or beside the defect", "lowest_of_the_charges_tried_at_fermi_levels": "above 4.08 eV", "formation_energy_in_r2scan_ev": 9.71, "correction_included_in_hse06_ev": 0.1, "bonds_of_the_added_Mo": "O at 2.13, O at 2.16, O at 2.17, O at 2.27 Å", "atoms_with_most_spin": [{"atom": "Mo105", "spin": 3.27}, {"atom": "O8", "spin": 0.12, "from_the_added_atom_angstrom": 2.1, "bonds": "Mo at 2.13, Y at 2.16, Y at 2.21, Y at 2.33 Å"}, {"atom": "O5", "spin": 0.11, "from_the_added_atom_angstrom": 2.2, "bonds": "Mo at 2.16, Y at 2.24, Y at 2.31, Y at 2.41 Å"}], "other_minima": [{"uncorrected_energy_over_this_in_hse06_ev": 0.13, "unpaired_electrons": 4}, {"uncorrected_energy_over_this_in_hse06_ev": 0.27, "unpaired_electrons": 2}], "unpaired_electrons_tried_in_either_method": [0, 2, 4], "starts": {"HSE06": 3, "r²SCAN": 14}, "largest_force_ev_per_angstrom": 0.017, "relaxed_positions_of_atoms_that_moved_over_0.15_angstrom": {"O3": [5.19, 7.21, 0.03], "O10": [4.92, 6.22, 8.95], "O33": [4.49, 9.71, 8.91], "O51": [3.65, 9.76, 11.75], "Mo105": [6.03, 8.67, 10.21]}}]}